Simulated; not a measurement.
{"formula": "LaCuPCl", "space_group": "R-3m", "property": "relaxed structure and formation energy", "method": {"name": "r²SCAN+rVV10", "program": "dft", "known_error": "On layered crystals in our tests, it missed measured formation enthalpies by 0.08 eV per atom and volumes by 1.9% on average. Its competing phases and elements may have used any of our builds. Put on one zero, their energies agreed within 0.13 meV per atom in nine of ten, but about one magnetic run in fifty ended in another state."}, "notes": ["The hull is built from a list of measured and predicted phases of these elements, in the same method. Most of those were relaxed by a learned potential and then loosely by DFT, which in a few left the potential's cell as it was.", "In our tests the cohesive energies of 22 transition metals missed by 0.4 eV per atom on average, and a compound carries its elements' errors in proportion.", "The formation energy is relative to double hcp La, fcc Cu, black P (measured enthalpies usually start from red P or else from white P, which lies higher) and Cl₂ molecules.", "Our list of phases has no other structure of this formula, so none was compared.", "r²SCAN+rVV10 puts Cu's and Ag's filled d levels too high, so such a compound's gap is typically 0.6 to 1.1 eV too narrow, and can close."], "structure": {"cell": {"a": 4.088, "c": 37.631}, "sites": [["La", "6c", 0, 0, 0.0831], ["Cu", "6c", 0, 0, 0.31], ["P", "6c", 0, 0, 0.3729], ["Cl", "6c", 0, 0, 0.2039]], "relaxed_in": "r²SCAN+rVV10", "before_relaxation": {"source": "a calculated one from the Alexandria database", "space_group": "R-3m", "cell": {"a": 4.116, "c": 39.485}, "sites": [["La", "6c", 0, 0, 0.0795], ["Cu", "6c", 0, 0, 0.3107], ["P", "6c", 0, 0, 0.3715], ["Cl", "6c", 0, 0, 0.2098]]}}, "values": {"formation_energy_eV_per_atom": -1.561, "energy_above_hull_meV_per_atom": 55, "cohesive_energy_eV_per_atom": 4.87, "band_gap_eV": 0.95, "gap_is_direct": false, "least_direct_gap_eV": 1.25, "density_g_per_cm3": 4.92, "volume_Å3_per_atom": 22.7, "magnetic_order": "none", "dimensions_of_bonding": 2, "is_polar": false, "nearest_neighbours_Å": {"Cu–P": 2.37, "La–P": 2.87, "La–Cl": 2.93}, "neighbours": {"La": "3 P at 2.87 Å, 3 Cl at 2.93 Å and 3 Cu at 3.26 Å [LaP₃Cl₃ octahedron]", "Cu": "4 P (1 at 2.37 and 3 at 2.44 Å), 3 Cu at 2.94 Å and 3 La at 3.26 Å [CuP₄ tetrahedron, angles 105 to 114°]", "P": "4 Cu (1 at 2.37 and 3 at 2.44 Å) and 3 La at 2.87 Å", "Cl": "3 La at 2.93 Å"}, "lowest_mixture_of_other_formulas": [{"formula": "LaCl3", "space_group": "P6_3/m", "share_of_atoms": 0.333, "formation_energy_eV_per_atom": -2.871, "structure_is_from": "the Materials Project"}, {"formula": "LaCu4P2", "space_group": "Pnnm", "share_of_atoms": 0.292, "formation_energy_eV_per_atom": -0.614, "structure_is_from": "the Materials Project"}, {"formula": "LaCu2P2", "space_group": "I4/mmm", "share_of_atoms": 0.208, "formation_energy_eV_per_atom": -0.847, "structure_is_from": "Alexandria"}, {"formula": "LaP", "space_group": "Fm-3m", "share_of_atoms": 0.167, "formation_energy_eV_per_atom": -1.819, "structure_is_from": "the Materials Project"}], "energy_above_that_mixture_meV_per_atom": 55}, "notes_on_the_results": {"notes": ["DFT reaches this structure both by itself and after a learned potential has taken the relaxation's first steps. No distortion of lower symmetry was looked for, except any that an order of spins or orbitals brings, so the crystal may be unstable against one.", "Through its 3 P and 3 Cl, La shares edges with 6 La and 3 Cu, and corners with 6 Cu. Through its 4 P, Cu shares edges with 3 La and 3 Cu, and corners with 6 La and 6 Cu (Cu–P–Cu 114°).", "The strongest bonds, judged by their lengths, form layers, and the shortest contact between those is Cl–Cl at 3.67 Å.", "No moments survive from a start with parallel spins.", "The band gap is indirect, from Γ to the zone-boundary point k = (0.5, 0, 0.5). The least direct gap lies at the zone-boundary point k = (0.5, 0, 0.5). Here k is in the reciprocal axes of the conventional cell."]}, "run_times": {"relaxation_and_ground_state": ["The learned potential PET-MAD, first guess at the structure, which DFT may not use (8 atoms): 9 s on 4 vCPUs (Intel Xeon).", "r²SCAN+rVV10 single point, 2 runs (8 atoms, 64 k-points, spin-polarised): 13 to 17 s each on 4 vCPUs (Intel Xeon).", "r²SCAN+rVV10 relaxation, 3 runs (8 atoms): from 10 s (64 k-points, 5 steps) to 15 s (64 k-points, 7 steps) on 4 vCPUs (Intel Xeon), summing to 36 s.", "r²SCAN+rVV10 relaxation (8 atoms, 256 k-points, 2 steps): 4 s on 16 vCPUs (Intel Xeon).", "r²SCAN+rVV10 single point with band energies, 2 runs (8 atoms, 64 k-points): 9 s (bands at 8 k-points) and 15 s (bands at 49 k-points) on 4 vCPUs (Intel Xeon).", "Together these used 7.7 vCPU-minutes."]}}